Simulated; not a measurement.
{"formula": "C3H8N2S2", "space_group": "P2_1/c", "property": "electric field gradients and quadrupole couplings", "method": {"name": "r²SCAN+rVV10", "program": "dft", "known_error": "In our tests on 74 crystals, 83 quadrupole couplings of various elements lay typically 10% from the measured ones, and within 25% four times in five, though small ones can be far off."}, "notes": ["The gradients are for atoms at rest. Vzz is the tensor's principal value of largest size. A coupling is the size of eQVzz/h, for the isotope's tabulated quadrupole moment Q (Stone, IAEA, INDC(NDS)-0833, 2021). A site's number counts its element's sites in the structure's order.", "Our tests had no ²H, and no ¹⁴N in a molecule. Where water or a CH₃, NH₃ or NH₄ group turns, a measured coupling is an average, and can be far smaller.", "The remaining notes are on the crystal's structure and ground state.", "In a crystal of molecules, the gap in r²SCAN+rVV10 was typically 35 to 45% narrower than by G₀W₀ in our tests."], "values": {"sites": {"C1": {"Vzz_1e21_V_per_m2": 2.96, "asymmetry": 0.49}, "C2": {"Vzz_1e21_V_per_m2": 3.03, "asymmetry": 0.26}, "C3": {"Vzz_1e21_V_per_m2": 3.61, "asymmetry": 0.23}, "H1": {"Vzz_1e21_V_per_m2": 3.16, "asymmetry": 0.18, "isotope": "2H", "quadrupole_coupling_size_MHz": 0.219, "highest_NQR_line_MHz": 0.174}, "H2": {"Vzz_1e21_V_per_m2": 2.67, "asymmetry": 0.04, "isotope": "2H", "quadrupole_coupling_size_MHz": 0.184, "highest_NQR_line_MHz": 0.14}, "H3": {"Vzz_1e21_V_per_m2": 2.68, "asymmetry": 0.06, "isotope": "2H", "quadrupole_coupling_size_MHz": 0.185, "highest_NQR_line_MHz": 0.141}, "H4": {"Vzz_1e21_V_per_m2": 2.7, "asymmetry": 0.04, "isotope": "2H", "quadrupole_coupling_size_MHz": 0.186, "highest_NQR_line_MHz": 0.142}, "H5": {"Vzz_1e21_V_per_m2": 2.69, "asymmetry": 0.02, "isotope": "2H", "quadrupole_coupling_size_MHz": 0.186, "highest_NQR_line_MHz": 0.14}, "H6": {"Vzz_1e21_V_per_m2": 2.65, "asymmetry": 0.06, "isotope": "2H", "quadrupole_coupling_size_MHz": 0.183, "highest_NQR_line_MHz": 0.14}, "H7": {"Vzz_1e21_V_per_m2": 2.73, "asymmetry": 0.08, "isotope": "2H", "quadrupole_coupling_size_MHz": 0.189, "highest_NQR_line_MHz": 0.145}, "H8": {"Vzz_1e21_V_per_m2": 2.46, "asymmetry": 0.03, "isotope": "2H", "quadrupole_coupling_size_MHz": 0.17, "highest_NQR_line_MHz": 0.129}, "N1": {"Vzz_1e21_V_per_m2": -7.18, "asymmetry": 0.34, "Vzz_axis": "at 83° to the line to its nearest atom, an H", "isotope": "14N", "quadrupole_coupling_size_MHz": 3.55, "highest_NQR_line_MHz": 2.97}, "N2": {"Vzz_1e21_V_per_m2": 2.07, "asymmetry": 0.25, "Vzz_axis": "towards a neighbouring C", "isotope": "14N", "quadrupole_coupling_size_MHz": 1.02, "highest_NQR_line_MHz": 0.832}, "S1": {"Vzz_1e21_V_per_m2": 19.7, "asymmetry": 0.52, "isotope": "33S", "quadrupole_coupling_size_MHz": 33.1, "highest_NQR_line_MHz": 17.3}, "S2": {"Vzz_1e21_V_per_m2": 20.3, "asymmetry": 0.59, "isotope": "33S", "quadrupole_coupling_size_MHz": 34.1, "highest_NQR_line_MHz": 18.0}}}, "structure": {"cell": {"a": 6.983, "b": 10.121, "c": 8.439, "beta": 91.81}, "sites": [["C", "4e", 0.1187, 0.1198, 0.3676], ["C", "4e", 0.1531, 0.6341, 0.3314], ["C", "4e", 0.3259, 0.1057, 0.3228], ["H", "4e", 0.0113, 0.215, 0.7451], ["H", "4e", 0.0579, 0.0229, 0.391], ["H", "4e", 0.1134, 0.1786, 0.4761], ["H", "4e", 0.2742, 0.0218, 0.0949], ["H", "4e", 0.3067, 0.5887, 0.7445], ["H", "4e", 0.3854, 0.1974, 0.2776], ["H", "4e", 0.4119, 0.076, 0.427], ["H", "4e", 0.4931, 0.5077, 0.6734], ["N", "4e", 0, 0.6845, 0.2532], ["N", "4e", 0.3488, 0.0021, 0.2005], ["S", "4e", 0.1944, 0.0335, 0.8289], ["S", "4e", 0.3006, 0.7405, 0.4343]], "relaxed_in": "r²SCAN+rVV10", "starting_structure": "a measured one from the Crystallography Open Database"}, "ground_state": {"method": "r²SCAN+rVV10", "program": "dft", "energy_above_hull_meV_per_atom": 107, "magnetic_order": "none"}, "notes_on_the_results": {"notes": ["By Löwdin's projections, N1's p orbital along the axis of Vzz holds 1.57 electrons, and the two across it 1.23 each on average; N2's p orbital along the axis of Vzz holds 1.27 electrons, and the two across it 1.40 each on average. These counts move charge from anions to cations, so they compare only between sites with like neighbours, and to about 0.03 electron. In our tests such counts followed large changes of a gradient, but not always those of about 10%."]}, "run_times": {"this_property": ["r²SCAN+rVV10 single point with electric field gradients (60 atoms, 72 k-points): 17 s on 16 vCPUs (AMD EPYC).", "r²SCAN+rVV10 single point (60 atoms, 72 k-points): 29 s on 16 vCPUs (AMD EPYC).", "Together these used 12 vCPU-minutes."]}}